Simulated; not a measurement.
{"formula": "Zn4BeS5", "space_group": "I-4m2", "property": "shifts of the vibrations at Γ with pressure", "method": {"name": "harmonic modes at Γ, from force constants by perturbation theory in r²SCAN, in cells with 2% less and more volume, with the shape and atoms relaxed", "program": "The DFT code, with our own scripts for the modes and their slopes", "known_error": "In our tests on 14 insulators without moments, half of 62 measured slopes, all under 10 cm⁻¹ per GPa, were met within 0.4, and nine in ten within 1.1."}, "notes": ["A Grüneisen parameter is −d ln ν/d ln V, and a slope is that times the frequency over the bulk modulus, both at zero pressure and 0 K.", "In our tests, two codes' Grüneisen parameters differed by up to 0.15 for lines above 170 cm⁻¹, and mostly by up to 0.4 for those from 90 to 150, and none under 90 was compared. For a line near 90 cm⁻¹ that pressure softens fast, they were −5.9 and −4.4.", "Polar modes are taken at their transverse frequencies.", "The remaining notes are on the crystal's structure and ground state.", "The gap in r²SCAN is typically 20 to 30% too narrow, by our tests."], "values": {"highest_mode_slope_cm-1_per_GPa": 6.4, "highest_mode_gruneisen_parameter": 0.93, "least_gruneisen_parameter_of_modes_from_50_cm-1": -0.7, "modes": [{"frequency_cm-1": 73, "symmetry": "E", "allowed_in": "Raman and infrared", "gruneisen_parameter": 0.0, "slope_cm-1_per_GPa": 0.0, "kinetic_energy_and_motion": "Zn 75%, S 25%"}, {"frequency_cm-1": 75, "symmetry": "E", "allowed_in": "Raman and infrared", "gruneisen_parameter": -0.4, "slope_cm-1_per_GPa": -0.4, "kinetic_energy_and_motion": "Zn 72%, S 26%"}, {"frequency_cm-1": 91, "symmetry": "E", "allowed_in": "Raman and infrared", "gruneisen_parameter": -0.7, "slope_cm-1_per_GPa": -0.8, "kinetic_energy_and_motion": "Zn 82%, S 18%"}, {"frequency_cm-1": 123, "symmetry": "A1", "allowed_in": "Raman", "gruneisen_parameter": 1.2, "slope_cm-1_per_GPa": 1.8, "kinetic_energy_and_motion": "Zn 74%, S 26%"}, {"frequency_cm-1": 140, "symmetry": "B2", "allowed_in": "Raman and infrared", "gruneisen_parameter": 1.2, "slope_cm-1_per_GPa": 2.1, "kinetic_energy_and_motion": "Zn 63%, S 34%"}, {"frequency_cm-1": 155, "symmetry": "E", "allowed_in": "Raman and infrared", "gruneisen_parameter": 0.2, "slope_cm-1_per_GPa": 0.3, "kinetic_energy_and_motion": "S 61%, Zn 23%, Be 17%"}, {"frequency_cm-1": 208, "symmetry": "A1", "allowed_in": "Raman", "gruneisen_parameter": 1.13, "slope_cm-1_per_GPa": 2.9, "kinetic_energy_and_motion": "Zn 93%"}, {"frequency_cm-1": 257, "symmetry": "B2", "allowed_in": "Raman and infrared", "gruneisen_parameter": 1.43, "slope_cm-1_per_GPa": 4.5, "kinetic_energy_and_motion": "S 53%, Zn 42%; stretches Zn–S"}, {"frequency_cm-1": 284, "symmetry": "E", "allowed_in": "Raman and infrared", "gruneisen_parameter": 1.65, "slope_cm-1_per_GPa": 5.7, "kinetic_energy_and_motion": "S 71%, Zn 29%; stretches Zn–S"}, {"frequency_cm-1": 294, "symmetry": "E", "allowed_in": "Raman and infrared", "gruneisen_parameter": 1.68, "slope_cm-1_per_GPa": 6.0, "kinetic_energy_and_motion": "S 76%, Zn 24%; stretches Zn–S"}, {"frequency_cm-1": 307, "symmetry": "E", "allowed_in": "Raman and infrared", "gruneisen_parameter": 1.64, "slope_cm-1_per_GPa": 6.2, "kinetic_energy_and_motion": "S 81%, Zn 19%; stretches Zn–S"}, {"frequency_cm-1": 310, "symmetry": "B2", "allowed_in": "Raman and infrared", "gruneisen_parameter": 1.49, "slope_cm-1_per_GPa": 5.6, "kinetic_energy_and_motion": "S 75%, Zn 22%; stretches Zn–S"}, {"frequency_cm-1": 315, "symmetry": "E", "allowed_in": "Raman and infrared", "gruneisen_parameter": 1.61, "slope_cm-1_per_GPa": 6.2, "kinetic_energy_and_motion": "S 84%, Zn 16%; stretches Zn–S"}, {"frequency_cm-1": 340, "symmetry": "A1", "allowed_in": "Raman", "gruneisen_parameter": 1.19, "slope_cm-1_per_GPa": 4.9, "kinetic_energy_and_motion": "S 93%"}, {"frequency_cm-1": 344, "symmetry": "B2", "allowed_in": "Raman and infrared", "gruneisen_parameter": 1.22, "slope_cm-1_per_GPa": 5.1, "kinetic_energy_and_motion": "S 87%; stretches Zn–S"}, {"frequency_cm-1": 353, "symmetry": "A1", "allowed_in": "Raman", "gruneisen_parameter": 1.13, "slope_cm-1_per_GPa": 4.9, "kinetic_energy_and_motion": "S 74%, Zn 26%; stretches Zn–S"}, {"frequency_cm-1": 427, "symmetry": "E", "allowed_in": "Raman and infrared", "gruneisen_parameter": 2.41, "slope_cm-1_per_GPa": 12.5, "kinetic_energy_and_motion": "Be 78%, S 21%; stretches Be–S"}, {"frequency_cm-1": 563, "symmetry": "B2", "allowed_in": "Raman and infrared", "gruneisen_parameter": 0.93, "slope_cm-1_per_GPa": 6.4, "kinetic_energy_and_motion": "Be 87%; stretches Be–S"}], "bulk_modulus_GPa": 82, "percent_change_of_axes_for_1_percent_of_volume": {"a": 0.35, "c": 0.3}}, "structure": {"cell": {"a": 3.726, "c": 26.625}, "sites": [["Zn", "4e", 0, 0, 0.1981], ["Zn", "4e", 0, 0, 0.4057], ["Be", "2a", 0, 0, 0], ["S", "2c", 0, 0.5, 0.25], ["S", "4f", 0, 0.5, 0.042], ["S", "4f", 0, 0.5, 0.6462]], "relaxed_in": "r²SCAN", "starting_structure": "a calculated one, made by putting other elements into a structure from the Materials Project or the Crystallography Open Database and relaxing it with the learned potential PET-OMat"}, "ground_state": {"method": "r²SCAN", "program": "dft", "energy_above_hull_meV_per_atom": 22, "magnetic_order": "none"}, "notes_on_the_results": {"notes": ["A separate calculation of its harmonic spectrum, by frozen waves, found no imaginary mode at its own wavevectors."]}, "run_times": {"this_property": ["r²SCAN relaxation in a fixed cell, 5 runs (10 atoms, 200 k-points): from 14 s (1 step) to 19 s (3 steps) on 4 vCPUs (AMD EPYC), summing to 80 s.", "r²SCAN DFPT Γ-point phonons with their ground state, 3 runs (10 atoms, 49 k-points): 13 to 14 s each on 16 vCPUs (AMD EPYC), summing to 41 s.", "Together these used 16 vCPU-minutes."]}}